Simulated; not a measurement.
{"formula": "MnCoNiSi", "space_group": "F-43m", "property": "relaxed structure and formation energy", "method": {"name": "r²SCAN", "program": "dft", "known_error": "On magnetic metals in our tests, it missed measured formation enthalpies by 0.08 eV per atom and volumes by 2% on average. Its competing phases and elements may have used any of our builds. Put on one zero, their energies agreed within 0.13 meV per atom in nine of ten, but about one magnetic run in fifty ended in another state."}, "notes": ["A learned potential took the relaxation's first steps, and DFT finished it. No distortion of lower symmetry was looked for, except any that an order of spins or orbitals brings, so the crystal may be unstable against one.", "The hull is built from a list of measured and predicted phases of these elements, in the same method. Most of those were relaxed by a learned potential and then loosely by DFT, which in a few left the potential's cell as it was.", "In our tests the cohesive energies of 22 transition metals missed by 0.4 eV per atom on average, and a compound carries its elements' errors in proportion.", "The states at the Fermi level are averaged over about 0.1 eV.", "Our list of phases has no other structure of this formula, so none was compared.", "r²SCAN puts the magnetic metals Cr, Fe and Co too low in energy beside many of their compounds, so one that has been made can seem unstable, most of all where that element is among its competing phases. In our tests, the formation energies of CoSb, Co₂P, Zr₂Co, HfCo₂, FeGe, FeSi and Cr₃Si lay about 0.1 to 0.2 eV per atom above measured ones, but those of Pt's alloys with Cr or Fe (CrPt₃, FePt, FePt₃ and Fe₃Pt) lay about as far below.", "r²SCAN can give a metal moments that are too large, or that the real one lacks, and can choose the wrong order."], "caution": "Some of these results are doubtful; see the notes after them.", "values": {"formation_energy_eV_per_atom": -0.458, "energy_above_hull_meV_per_atom": 43, "cohesive_energy_eV_per_atom": 4.78, "band_gap_eV": 0.0, "states_at_fermi_level_per_eV_per_atom": 0.34, "unenhanced_sommerfeld_coefficient_mJ_per_K2_per_mol_of_atoms": 0.8, "density_g_per_cm3": 7.3, "volume_Å3_per_atom": 11.41, "magnetic_order": "ferromagnetic", "kind_of_order_is_decided_in_this_method": true, "net_moment_μB_per_formula_unit": 5.88, "dimensions_of_bonding": 3, "is_polar": false, "nearest_neighbours_Å": {"Co–Si": 2.46, "Mn–Co": 2.46, "Mn–Ni": 2.46}, "neighbours": {"Mn": "4 Co at 2.46 Å, 4 Ni at 2.46 Å and 6 Si at 2.84 Å", "Co": "4 Si at 2.46 Å, 4 Mn at 2.46 Å and 6 Ni at 2.84 Å", "Ni": "4 Mn at 2.46 Å, 4 Si at 2.46 Å and 6 Co at 2.84 Å", "Si": "4 Co at 2.46 Å, 4 Ni at 2.46 Å and 6 Mn at 2.84 Å"}, "lowest_mixture_of_other_formulas": [{"formula": "Co2MnSi", "space_group": "Fm-3m", "share_of_atoms": 0.5, "formation_energy_eV_per_atom": -0.49, "structure_is_from": "the Materials Project"}, {"formula": "Mn6Ni16Si7", "space_group": "Fm-3m", "share_of_atoms": 0.382, "formation_energy_eV_per_atom": -0.518, "structure_is_from": "the Materials Project"}, {"formula": "MnNiSi", "space_group": "Pnma", "share_of_atoms": 0.079, "formation_energy_eV_per_atom": -0.529, "structure_is_from": "the Materials Project"}, {"formula": "Mn3Ni2Si", "space_group": "Fd-3m", "share_of_atoms": 0.04, "formation_energy_eV_per_atom": -0.409, "structure_is_from": "the Materials Project"}], "energy_above_that_mixture_meV_per_atom": 43}, "structure": {"cell": {"a": 5.672}, "sites": [["Mn", "4a", 0, 0, 0], ["Co", "4c", 0.25, 0.25, 0.25], ["Ni", "4d", 0.75, 0.75, 0.75], ["Si", "4b", 0.5, 0.5, 0.5]], "relaxed_in": "r²SCAN", "before_relaxation": {"source": "a calculated one from the Alexandria database", "space_group": "I-4m2", "cell": {"a": 3.723, "c": 6.521}, "sites": [["Mn", "2a", 0, 0, 0], ["Co", "2c", 0, 0.5, 0.25], ["Ni", "2d", 0, 0.5, 0.75], ["Si", "2b", 0, 0, 0.5]]}}, "notes_on_the_results": {"notes": ["The crystal's relaxation moved far from the starting structure.", "The crystal's relaxation began in space group I-4m2 with 4 atoms in the primitive cell, and ended within 0.03 Å of the higher symmetry of space group F-43m.", "The formation energy is relative to antiferromagnetic δ-Mn (lower in r²SCAN than its usual form), ferromagnetic fcc Co (lower in r²SCAN than its usual form), ferromagnetic fcc Ni and diamond Si."]}, "run_times": {"relaxation_and_ground_state": ["The learned potential PET-OMat, first guess at the structure, which DFT may not use (4 atoms): 7 s on 4 vCPUs (Intel Xeon).", "r²SCAN single point, 14 runs (spin-polarised): from 10 s (4 atoms, 200 k-points) to 69 s (16 atoms, 250 k-points, light settings) on 4 vCPUs (Intel Xeon), summing to 6.7 min.", "r²SCAN single point, 7 runs (spin-polarised): from 7 s (8 atoms, 500 k-points, light settings) to 26 s (8 atoms, 512 k-points, light settings) on 16 vCPUs, summing to 81 s.", "r²SCAN relaxation, 2 runs (4 atoms, spin-polarised): 28 s (9×9×9 k-mesh, 4 steps) and 38 s (800 k-points, 10 steps) on 4 vCPUs (Intel Xeon).", "r²SCAN relaxation, 5 runs (spin-polarised): from 16 s (16 atoms, 432 k-points, 2 steps) to 38 s (16 atoms, 210 k-points, 8 steps) on 16 vCPUs (AMD EPYC), summing to 2.0 min.", "r²SCAN single point with band energies, 2 runs (4 atoms, 17×17×17 k-mesh, spin-polarised): 29 s (bands at 5 k-points) and 52 s (bands at 145 k-points) on 4 vCPUs (Intel Xeon).", "Together these used 91 vCPU-minutes."]}}